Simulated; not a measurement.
{"formula": "ScTlPo2", "space_group": "R-3m", "property": "band gap", "method": {"name": "HSE06, without phonons or spin–orbit coupling, but for the values that name the coupling", "program": "dft", "known_error": "In our tests on 27 semiconductors to which it gave under 1 eV, HSE06 missed the measured gap by 0.2 eV on average."}, "notes": ["HSE06's band edges were sought on its k-mesh, at points where the ground state's bands lie at or near their edges, and where its own levels pointed to a narrower gap. So a place that symmetry doesn't fix is usually taken from those bands, and is only rough.", "The change that spin–orbit coupling makes to the gap is from HSE06 made self-consistent with it.", "In our tests on 16 gaps under 4 eV, HSE06 with the coupling was 0.2 eV narrower than measured on average, and it can be 1 eV narrower in an ionic crystal.", "Coordinates of k are in the reciprocal axes of the conventional cell.", "The remaining notes are on the crystal's structure and ground state.", "Nearly all the compounds of Po from which the hull is built are copies of like elements' compounds, so a missing competing phase is likelier than usual."], "caution": "Some of these results are doubtful; see the notes after them.", "structure": {"cell": {"a": 4.334, "c": 24.534}, "sites": [["Sc", "3a", 0, 0, 0], ["Tl", "3b", 0, 0, 0.5], ["Po", "6c", 0, 0, 0.2637]], "relaxed_in": "r²SCAN+rVV10", "starting_structure": "a guess, made by putting other elements into another crystal's structure, with its cell estimated from like compounds, by learned potentials and a fit to DFT's volumes"}, "values": {"band_gap_eV": 0.36, "gap_type": "indirect", "valence_top_at": "zone-boundary point k = (0, 0, 1.5)", "conduction_bottom_at": "near k = (0.5, 0, 0)", "least_direct_gap_eV": 0.88, "least_direct_gap_at": "zone-boundary point k = (0, 0, 1.5)", "band_gap_with_spin_orbit_eV": 0.0}, "ground_state": {"method": "r²SCAN+rVV10", "program": "dft", "energy_above_hull_meV_per_atom": 0, "band_gap_eV": 0.0, "band_gap_with_spin_orbit_eV": 0.0, "magnetic_order": "none"}, "notes_on_the_results": {"notes": ["With the coupling, any gap is under 0.05 eV.", "The remaining notes are on the crystal's structure and ground state.", "The ground state's bands, in r²SCAN+rVV10, touch or overlap only slightly, and that functional can close a real gap.", "Spin–orbit coupling takes the ground state's density of states at the Fermi level from 0.02 to 0.27 per eV per atom."]}, "run_times": {"this_property": ["HSE06 single point with band energies, 2 runs (4 atoms, 108 k-points, bands at 3 k-points): 14 s each on 16 vCPUs (AMD EPYC).", "HSE06+SOC single point with band energies (4 atoms, 108 k-points, bands at 2 k-points): 82 s on 16 vCPUs (AMD EPYC).", "Together these used 29 vCPU-minutes."]}}